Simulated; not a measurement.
{"formula": "La6Mg5Ag", "space_group": "Cmmm", "property": "relaxed structure and formation energy", "method": {"name": "r²SCAN", "program": "dft", "known_error": "On alloys and other crystals with few anions or none in our tests, it missed measured formation enthalpies by 0.05 eV per atom and volumes by 1.5% on average. Its competing phases and elements may have used any of our builds. Put on one zero, their energies agreed within 0.13 meV per atom in nine of ten, but about one magnetic run in fifty ended in another state."}, "notes": ["A learned potential took the relaxation's first steps, and DFT finished it. No distortion of lower symmetry was looked for, except any that an order of spins or orbitals brings, so the crystal may be unstable against one.", "The hull is built from a list of measured and predicted phases of these elements, in the same method. Most of those were relaxed by a learned potential and then loosely by DFT, which in a few left the potential's cell as it was.", "In our tests the cohesive energies of 22 transition metals missed by 0.4 eV per atom on average, and a compound carries its elements' errors in proportion.", "The states at the Fermi level are averaged over about 0.1 eV.", "A label such as La1 counts that element's sites, in the structure's order.", "The formation energy is relative to double hcp La, hcp Mg and fcc Ag.", "Our list of phases has no other structure of this formula, so none was compared."], "structure": {"cell": {"a": 5.586, "b": 16.773, "c": 7.9}, "sites": [["La", "4k", 0, 0, 0.2566], ["La", "8n", 0, 0.3377, 0.251], ["Mg", "2b", 0.5, 0, 0], ["Mg", "4i", 0, 0.1692, 0], ["Mg", "4j", 0, 0.1744, 0.5], ["Ag", "2c", 0.5, 0, 0.5]], "relaxed_in": "r²SCAN", "before_relaxation": {"source": "a calculated one from the Alexandria database", "space_group": "Cmmm", "cell": {"a": 5.574, "b": 16.733, "c": 7.868}, "sites": [["La", "4k", 0, 0, 0.2546], ["La", "8n", 0, 0.3364, 0.2497], ["Mg", "2b", 0.5, 0, 0], ["Mg", "4i", 0, 0.1683, 0], ["Mg", "4j", 0, 0.1734, 0.5], ["Ag", "2c", 0.5, 0, 0.5]]}}, "values": {"formation_energy_eV_per_atom": -0.134, "energy_above_hull_meV_per_atom": 18, "cohesive_energy_eV_per_atom": 3.05, "band_gap_eV": 0.0, "states_at_fermi_level_per_eV_per_atom": 0.92, "unenhanced_sommerfeld_coefficient_mJ_per_K2_per_mol_of_atoms": 2.16, "density_g_per_cm3": 4.77, "volume_Å3_per_atom": 30.84, "magnetic_order": "none", "dimensions_of_bonding": 3, "is_polar": false, "nearest_neighbours_Å": {"La–Ag": 3.36, "La–Mg": 3.37}, "neighbours": {"La1": "2 Ag at 3.39 Å, 6 Mg (2 at 3.45, 2 at 3.49 and 2 at 3.50 Å) and 6 La (1 at 3.85, 4 at 3.90 and 1 at 4.05 Å)", "La2": "1 Ag at 3.36 Å, 7 Mg at 3.37 to 3.45 Å and 6 La at 3.90 to 4.06 Å", "Mg1": "8 La (4 at 3.37 and 4 at 3.45 Å)", "Mg2": "8 La (4 at 3.43, 2 at 3.45 and 2 at 3.49 Å)", "Mg3": "8 La (2 at 3.37, 4 at 3.42 and 2 at 3.50 Å)", "Ag": "8 La (4 at 3.36 and 4 at 3.39 Å) [cube]"}, "shortest_distances_of_other_pairs_Å": {"Mg–Mg": 3.77, "Mg–Ag": 3.95}, "lowest_mixture_of_other_formulas": [{"formula": "LaMg", "space_group": "Pm-3m", "share_of_atoms": 0.611, "formation_energy_eV_per_atom": -0.125, "structure_is_from": "the Materials Project"}, {"formula": "LaMgAg", "space_group": "P-62m", "share_of_atoms": 0.25, "formation_energy_eV_per_atom": -0.268, "structure_is_from": "the Materials Project"}, {"formula": "La4Mg", "space_group": "I4/mmm", "share_of_atoms": 0.139, "formation_energy_eV_per_atom": -0.065, "structure_is_from": "the Materials Project"}], "energy_above_that_mixture_meV_per_atom": 18}, "notes_on_the_results": {"notes": ["The relaxed crystal is itself among the listed phases, one from Alexandria.", "No lower state came from starting with parallel or opposed spins."]}, "run_times": {"relaxation_and_ground_state": ["The learned potential PET-MAD, first guess at the structure, which DFT may not use (12 atoms): 11 s on 4 vCPUs (AMD EPYC).", "r²SCAN single point, 3 runs (12 atoms): from 20 s (120 k-points, light settings) to 57 s (24 k-points, spin-polarised) on 4 vCPUs (AMD EPYC), summing to 1.7 min.", "r²SCAN single point, 9 runs: from 10 s (12 atoms, 120 k-points, spin-polarised, light settings) to 42 s (24 atoms, 80 k-points, spin-polarised, light settings) on 16 vCPUs (AMD EPYC), summing to 3.0 min.", "r²SCAN relaxation (12 atoms, 120 k-points, 5 steps): 13 s on 16 vCPUs (AMD EPYC).", "r²SCAN single point with band energies (12 atoms, 144 k-points, bands at 124 k-points): 17 s on 16 vCPUs (AMD EPYC).", "Together these used 63 vCPU-minutes."]}}